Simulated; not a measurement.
{"formula": "Na3Sr2NpO6", "space_group": "C2/m", "property": "relaxed structure and formation energy", "method": {"name": "r²SCAN", "program": "dft", "known_error": "On compounds of Pa to Cm in our tests, with or without rVV10, it missed over 50 measured formation enthalpies by 0.07 to 0.08 eV per atom and 147 volumes by 2.2% on average."}, "notes": ["A learned potential took the relaxation's first steps, and DFT finished it. No distortion of lower symmetry was looked for, except any that an order of spins or orbitals brings, so the crystal may be unstable against one.", "The values with spin–orbit coupling rest on a further run, with no atom moved and the spins started along c. All the others leave it out. With Pa to Cm we haven't tested the coupling's effect on the formation energy against measurement, and it can differ much between functionals and between programs.", "The hull is built from a list of measured and predicted phases of these elements, in the same method. Most of those were relaxed by a learned potential and then loosely by DFT, which in a few left the potential's cell as it was.", "In our tests the cohesive energies of Th to Cm missed by up to 1 eV per atom.", "A label such as Na1 counts that element's sites, in the structure's order.", "The formation energy is relative to bcc Na, fcc Sr (ferromagnetic in r²SCAN, unlike the real metal; the moments lower that metal by about 8 meV per Sr atom), α-Np and O₂ molecules.", "Our list of phases has no other structure of this formula, so none was compared.", "A partly filled 5f shell has several states in r²SCAN, and a calculation can end in one that is up to 0.1 eV per atom above the lowest, with another gap and another ranking of the magnetic orders.", "The moments on neptunium are the spins alone, without the orbital moment, which opposes the spin and is usually as large or larger. The real moments on neptunium, and their order, may be quite different, or they may vanish.", "Neptunium has no stable isotope, so this crystal is radioactive.", "With spin–orbit coupling a gap in r²SCAN is usually too narrow, so it needn't be nearer the real one than the gap without.", "r²SCAN can choose the wrong magnetic order, or give one to a crystal that really has none."], "caution": "Some of these results are doubtful; see the notes after them.", "structure": {"cell": {"a": 6.171, "b": 10.715, "c": 5.875, "beta": 110.31}, "sites": [["Na", "2a", 0, 0, 0], ["Na", "4g", 0, 0.3456, 0], ["Sr", "4h", 0, 0.1681, 0.5], ["Np", "2d", 0, 0.5, 0.5], ["O", "4i", 0.2773, 0, 0.7112], ["O", "8j", 0.2202, 0.3548, 0.7227]], "relaxed_in": "r²SCAN", "before_relaxation": {"source": "a calculated one from the Alexandria database", "space_group": "C2/m", "cell": {"a": 6.195, "b": 10.822, "c": 5.973, "beta": 109.99}, "sites": [["Na", "2a", 0, 0, 0], ["Na", "4g", 0, 0.3482, 0], ["Sr", "4h", 0, 0.1679, 0.5], ["Np", "2d", 0, 0.5, 0.5], ["O", "4i", 0.2769, 0, 0.7106], ["O", "8j", 0.2163, 0.3551, 0.7193]]}}, "values": {"formation_energy_eV_per_atom": -2.67, "energy_above_hull_meV_per_atom": 17, "cohesive_energy_eV_per_atom": 5.02, "band_gap_eV": 1.13, "gap_is_direct": false, "least_direct_gap_eV": 1.2, "density_g_per_cm3": 5.26, "volume_Å3_per_atom": 15.18, "magnetic_order": "ferromagnetic", "kind_of_order_is_decided_in_this_method": false, "net_moment_μB_per_formula_unit": 2.0, "formation_energy_with_spin_orbit_eV_per_atom": -2.684, "band_gap_with_spin_orbit_eV": 1.0, "dimensions_of_bonding": 3, "is_polar": false, "nearest_neighbours_Å": {"Np–O": 2.15, "Na–O": 2.43, "Sr–O": 2.5}, "neighbours": {"Na1": "6 O (4 at 2.47 and 2 at 2.80 Å) [NaO₆ octahedron, uneven bonds, angles 78 to 102°]", "Na2": "6 O (2 at 2.43, 2 at 2.46 and 2 at 2.88 Å) [NaO₆ octahedron, uneven bonds, angles 80 to 97°]", "Sr": "6 O (2 at 2.50 and 4 at 2.51 Å) [SrO₆ octahedron, angles 73 to 99°]", "Np": "6 O (2 at 2.15 and 4 at 2.18 Å) [NpO₆ octahedron]", "O1": "1 Np at 2.15 Å, 3 Na (2 at 2.43 and 1 at 2.80 Å) and 2 Sr at 2.50 Å", "O2": "1 Np at 2.18 Å, 3 Na (1 at 2.46, 1 at 2.47 and 1 at 2.88 Å) and 2 Sr at 2.51 Å"}, "shortest_distances_of_other_pairs_Å": {"Na–Na": 3.31, "Na–Np": 3.37, "Na–Sr": 3.45, "Sr–Sr": 3.55, "Sr–Np": 3.56}, "lowest_mixture_of_other_formulas": [{"formula": "Na3NpO4", "space_group": "Fmmm", "share_of_atoms": 0.667, "formation_energy_eV_per_atom": -2.541}, {"formula": "SrO", "space_group": "Fm-3m", "share_of_atoms": 0.333, "formation_energy_eV_per_atom": -2.976, "structure_is_from": "the Materials Project"}], "energy_above_that_mixture_meV_per_atom": 17}, "notes_on_the_results": {"notes": ["The lowest orders that were compared lie within 1 meV per magnetic atom of each other, so in this method the crystal would order only below about 10 K, if at all, unless other pairs of spins couple more strongly.", "Through its 6 O, each Na shares edges with 6 Na, 4 Sr and 2 Np, and corners with 4 Sr and 2 Np. Through its 6 O, Sr shares edges with 6 Na, 3 Sr and 3 Np, and corners with 6 Na. Through its 6 O, Np shares edges with 6 Na and 6 Sr, and corners with 6 Na.", "The magnetic order is undecided, since the lowest states are too close to rank with confidence.", "The band gap is indirect, from a point near k = (0.64, 0, −0.42) to the zone-boundary point k = (0, 0, 0.5). Both edges of the gap belong to the majority spin. The least direct gap within one spin lies at the zone-boundary point k = (0, 0, 0.5). r²SCAN puts the filled 5f levels of neptunium too high and the empty ones too low, so the real gap may be much wider than r²SCAN's, as it was by 1.5 to 2 eV in our tests of three dioxides. Here k is in the reciprocal axes of the conventional cell."]}, "run_times": {"relaxation_and_ground_state": ["The learned potential PET-OMat, first guess at the structure, which DFT may not use (12 atoms): 8 s on 4 vCPUs (AMD EPYC).", "r²SCAN single point, 8 runs: from 7 s (12 atoms, 36 k-points, light settings) to 54 s (24 atoms, 20 k-points, spin-polarised, light settings) on 4 vCPUs, summing to 3.8 min.", "r²SCAN single point, 11 runs (spin-polarised): from 15 s to 66 s (both of those: 24 atoms, 18 k-points, light settings) on 16 vCPUs, summing to 5.9 min.", "r²SCAN relaxation (12 atoms, 60 k-points, spin-polarised, 7 steps): 62 s on 16 vCPUs (Intel Xeon).", "r²SCAN single point with band energies, 2 runs (12 atoms, 240 k-points, spin-polarised): 35 s (bands at 16 k-points) and 79 s (bands at 96 k-points) on 16 vCPUs (Intel Xeon).", "r²SCAN single point with band energies (12 atoms, 36 k-points, bands at 13 k-points, spin-polarised): 60 s on 4 vCPUs (Intel Xeon).", "r²SCAN+SOC single point with band energies, 2 runs (12 atoms, 36 k-points): 64 s (bands at 13 k-points) and 3.8 min (with a search for the band edges over many further k-points) on 16 vCPUs (Intel Xeon).", "Together these used 4.0 vCPU-hours."]}}